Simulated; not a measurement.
{"series": "A free film of cubic (fluorite, Fm-3m) CeO2 with (111) faces, 5 layers of cations thick, bare", "what_changes": "the strain", "about": "These values are gathered from the members' own records, and the series may have further members that aren't given here. A pair of members is compared in the methods that have both. The methods disagree on it if two put it in opposite orders, each by more than any stated margin, and it's otherwise too close to tell if one is within that margin. Signs are counted likewise. A percentage is null where the mean size is within the margin. Agreement between methods doesn't show that they're right.", "quantities": [{"quantity": "the mean surface energy of its two faces, in J/m²", "methods_and_checks": ["Single points, in VASP unless another code is named, on r²SCAN+rVV10 structures that the learned potential PET-MAD searched, at 0 K with static nuclei. One-shot HSE06 is HSE06's energy and levels on r²SCAN+rVV10's orbitals, without self-consistency. r²SCAN+rVV10's bare surface energies, as means over Wulff shapes, against 17 measured on oxides, nearly all by calorimetry on powders: 28% off on average (our mark is 25%), and 7 are too large in size; the changes between them are 79% off (mark 50%), and 37 of 49 go the right way. This missed our marks. The measurements disagree too: monoclinic ZrO2 has 3.45 J/m² by its heat of solution (Radha et al., 2009), and 1.93 by that of adsorbing water (Drazin and Castro, 2015). r²SCAN+rVV10's shifts of the outer atoms, against 18 from diffraction on TiO2, Al2O3, MgO and ZnO: 64% off on average (our mark is 40%), and 12 are too large in size; 16 of 18 have the right sign. This missed our marks. A search with twice the effort, from another seed, found a lower form, by over 0.02 J/m², in 0 of 40 bare films that keep their phase. The largest gain was 0.00 J/m², or 0% of their mean surface energy. The records give the forms so found, but a film with no such start may have missed as much."], "members": [{"member": "at -2% biaxial strain", "r²SCAN+rVV10": 0.953, "r²SCAN": 0.734, "PBEsol": 0.721, "LDA": 0.919, "one-shot HSE06": 0.683}, {"member": "at its crystal's own lattice", "r²SCAN+rVV10": 1.055, "r²SCAN": 0.843, "PBEsol": 0.827, "LDA": 1.019, "one-shot HSE06": 0.803}, {"member": "at +2% biaxial strain", "r²SCAN+rVV10": 1.157, "r²SCAN": 0.95, "PBEsol": 0.933, "LDA": 1.122, "one-shot HSE06": 0.939}, {"member": "with its lattice free", "r²SCAN+rVV10": 0.995, "r²SCAN": 0.8, "PBEsol": 0.738, "LDA": 0.886, "one-shot HSE06": 0.689}], "agreement": {"margin": 0.02, "all methods": {"on_each_member's_sign": {"agree": 4, "disagree": 0}, "on_each_pair's_order": {"agree": 5, "disagree": 1}}, "r²SCAN against r²SCAN+rVV10": {"on_each_member's_sign": {"agree": 4, "disagree": 0}, "on_each_pair's_order": {"agree": 6, "disagree": 0}, "mean_difference": -0.208, "mean_absolute_difference_as_percent_of_the_mean_size": 20.0, "mean_absolute_difference_in_changes_between_members_as_percent_of_their_mean_size": 11.5}, "PBEsol against r²SCAN+rVV10": {"on_each_member's_sign": {"agree": 4, "disagree": 0}, "on_each_pair's_order": {"agree": 5, "disagree": 0, "too_close_to_tell": 1}, "mean_difference": -0.235, "mean_absolute_difference_as_percent_of_the_mean_size": 22.6, "mean_absolute_difference_in_changes_between_members_as_percent_of_their_mean_size": 15.3}, "LDA against r²SCAN+rVV10": {"on_each_member's_sign": {"agree": 4, "disagree": 0}, "on_each_pair's_order": {"agree": 5, "disagree": 1}, "mean_difference": -0.0535, "mean_absolute_difference_as_percent_of_the_mean_size": 5.1, "mean_absolute_difference_in_changes_between_members_as_percent_of_their_mean_size": 33.6}, "one-shot HSE06 against r²SCAN+rVV10": {"on_each_member's_sign": {"agree": 4, "disagree": 0}, "on_each_pair's_order": {"agree": 5, "disagree": 0, "too_close_to_tell": 1}, "mean_difference": -0.261, "mean_absolute_difference_as_percent_of_the_mean_size": 25.1, "mean_absolute_difference_in_changes_between_members_as_percent_of_their_mean_size": 42.0}}}, {"quantity": "the film's energy over the compound's usual crystal, in meV per cation", "methods_and_checks": ["Single points, in VASP unless another code is named, on r²SCAN+rVV10 structures that the learned potential PET-MAD searched, at 0 K with static nuclei. One-shot HSE06 is HSE06's energy and levels on r²SCAN+rVV10's orbitals, without self-consistency. r²SCAN+rVV10's bare surface energies, as means over Wulff shapes, against 17 measured on oxides, nearly all by calorimetry on powders: 28% off on average (our mark is 25%), and 7 are too large in size; the changes between them are 79% off (mark 50%), and 37 of 49 go the right way. This missed our marks. The measurements disagree too: monoclinic ZrO2 has 3.45 J/m² by its heat of solution (Radha et al., 2009), and 1.93 by that of adsorbing water (Drazin and Castro, 2015). r²SCAN+rVV10's shifts of the outer atoms, against 18 from diffraction on TiO2, Al2O3, MgO and ZnO: 64% off on average (our mark is 40%), and 12 are too large in size; 16 of 18 have the right sign. This missed our marks. A search with twice the effort, from another seed, found a lower form, by over 0.02 J/m², in 0 of 40 bare films that keep their phase. The largest gain was 0.00 J/m², or 0% of their mean surface energy. The records give the forms so found, but a film with no such start may have missed as much."], "members": [{"member": "at -2% biaxial strain", "r²SCAN+rVV10": 317.9, "r²SCAN": 256.7, "PBEsol": 234.2, "LDA": 279.1, "one-shot HSE06": 216.1}, {"member": "at its crystal's own lattice", "r²SCAN+rVV10": 335.9, "r²SCAN": 268.3, "PBEsol": 263.2, "LDA": 324.5, "one-shot HSE06": 255.6}, {"member": "at +2% biaxial strain", "r²SCAN+rVV10": 406.0, "r²SCAN": 331.3, "PBEsol": 342.0, "LDA": 421.4, "one-shot HSE06": 345.5}, {"member": "with its lattice free", "r²SCAN+rVV10": 316.8, "r²SCAN": 254.7, "PBEsol": 235.0, "LDA": 282.2, "one-shot HSE06": 219.2}], "agreement": {"margin": 3.0, "all methods": {"on_each_member's_sign": {"agree": 4, "disagree": 0}, "on_each_pair's_order": {"agree": 5, "disagree": 0, "too_close_to_tell": 1}}, "r²SCAN against r²SCAN+rVV10": {"on_each_member's_sign": {"agree": 4, "disagree": 0}, "on_each_pair's_order": {"agree": 5, "disagree": 0, "too_close_to_tell": 1}, "mean_difference": -66.4, "mean_absolute_difference_as_percent_of_the_mean_size": 19.3, "mean_absolute_difference_in_changes_between_members_as_percent_of_their_mean_size": 16.1}, "PBEsol against r²SCAN+rVV10": {"on_each_member's_sign": {"agree": 4, "disagree": 0}, "on_each_pair's_order": {"agree": 5, "disagree": 0, "too_close_to_tell": 1}, "mean_difference": -75.5, "mean_absolute_difference_as_percent_of_the_mean_size": 22.0, "mean_absolute_difference_in_changes_between_members_as_percent_of_their_mean_size": 23.9}, "LDA against r²SCAN+rVV10": {"on_each_member's_sign": {"agree": 4, "disagree": 0}, "on_each_pair's_order": {"agree": 5, "disagree": 0, "too_close_to_tell": 1}, "mean_difference": -17.3, "mean_absolute_difference_as_percent_of_the_mean_size": 7.3, "mean_absolute_difference_in_changes_between_members_as_percent_of_their_mean_size": 65.1}, "one-shot HSE06 against r²SCAN+rVV10": {"on_each_member's_sign": {"agree": 4, "disagree": 0}, "on_each_pair's_order": {"agree": 5, "disagree": 0, "too_close_to_tell": 1}, "mean_difference": -85.0, "mean_absolute_difference_as_percent_of_the_mean_size": 24.7, "mean_absolute_difference_in_changes_between_members_as_percent_of_their_mean_size": 49.4}}}, {"quantity": "the film's gap, in eV", "methods_and_checks": ["Single points, in VASP unless another code is named, on r²SCAN+rVV10 structures that the learned potential PET-MAD searched, at 0 K with static nuclei. One-shot HSE06 is HSE06's energy and levels on r²SCAN+rVV10's orbitals, without self-consistency. The crystals' ionisation energies in HSE06, one-shot or self-consistent, against 9 from photoemission on oxides and GaN: 7% off on average (our mark is 10%), and 3 are too large in size; the changes between them are 71% off (mark 50%), and 24 of 27 go the right way. This missed our marks. A search with twice the effort, from another seed, found a lower form, by over 0.02 J/m², in 0 of 40 bare films that keep their phase. The largest gain was 0.00 J/m², or 0% of their mean surface energy. The records give the forms so found, but a film with no such start may have missed as much. One-shot gaps are wider than self-consistent ones by 10% in TiO2, 32% in CeO2, and within 5% of them in our other compounds that had both."], "members": [{"member": "at -2% biaxial strain", "r²SCAN+rVV10": 2.23, "one-shot HSE06": 4.52}, {"member": "at its crystal's own lattice", "r²SCAN+rVV10": 2.14, "one-shot HSE06": 4.41}, {"member": "at +2% biaxial strain", "r²SCAN+rVV10": 2.03, "one-shot HSE06": 4.33}, {"member": "with its lattice free", "r²SCAN+rVV10": 2.21, "one-shot HSE06": 4.5}], "agreement": {"margin": 0.05, "one-shot HSE06 against r²SCAN+rVV10": {"on_each_member's_sign": {"agree": 4, "disagree": 0}, "on_each_pair's_order": {"agree": 5, "disagree": 0, "too_close_to_tell": 1}, "mean_difference": 2.29, "mean_absolute_difference_as_percent_of_the_mean_size": 106.3, "mean_absolute_difference_in_changes_between_members_as_percent_of_their_mean_size": 13.4}}}, {"quantity": "the crystal's ionisation energy through the film's faces, as their mean, in eV", "methods_and_checks": ["Single points, in VASP unless another code is named, on r²SCAN+rVV10 structures that the learned potential PET-MAD searched, at 0 K with static nuclei. One-shot HSE06 is HSE06's energy and levels on r²SCAN+rVV10's orbitals, without self-consistency. The crystals' ionisation energies in HSE06, one-shot or self-consistent, against 9 from photoemission on oxides and GaN: 7% off on average (our mark is 10%), and 3 are too large in size; the changes between them are 71% off (mark 50%), and 24 of 27 go the right way. This missed our marks. A search with twice the effort, from another seed, found a lower form, by over 0.02 J/m², in 0 of 40 bare films that keep their phase. The largest gain was 0.00 J/m², or 0% of their mean surface energy. The records give the forms so found, but a film with no such start may have missed as much. One-shot gaps are wider than self-consistent ones by 10% in TiO2, 32% in CeO2, and within 5% of them in our other compounds that had both."], "members": [{"member": "at -2% biaxial strain", "r²SCAN+rVV10": 6.86, "one-shot HSE06": 7.41}, {"member": "at its crystal's own lattice", "r²SCAN+rVV10": 6.67, "one-shot HSE06": 7.21}, {"member": "at +2% biaxial strain", "r²SCAN+rVV10": 6.51, "one-shot HSE06": 7.05}, {"member": "with its lattice free", "r²SCAN+rVV10": 6.74, "one-shot HSE06": 7.27}], "agreement": {"margin": 0.05, "one-shot HSE06 against r²SCAN+rVV10": {"on_each_member's_sign": {"agree": 4, "disagree": 0}, "on_each_pair's_order": {"agree": 6, "disagree": 0}, "mean_difference": 0.54, "mean_absolute_difference_as_percent_of_the_mean_size": 8.1, "mean_absolute_difference_in_changes_between_members_as_percent_of_their_mean_size": 5.4}}}, {"quantity": "the mean surface stress, in N/m", "methods_and_checks": ["Single points, in VASP unless another code is named, on r²SCAN+rVV10 structures that the learned potential PET-MAD searched, at 0 K with static nuclei. One-shot HSE06 is HSE06's energy and levels on r²SCAN+rVV10's orbitals, without self-consistency. It hasn't been checked against measurements. A search with twice the effort, from another seed, found a lower form, by over 0.02 J/m², in 0 of 40 bare films that keep their phase. The largest gain was 0.00 J/m², or 0% of their mean surface energy. The records give the forms so found, but a film with no such start may have missed as much."], "members": [{"member": "at -2% biaxial strain", "r²SCAN+rVV10": 3.58}, {"member": "at its crystal's own lattice", "r²SCAN+rVV10": 3.57}, {"member": "at +2% biaxial strain", "r²SCAN+rVV10": 3.73}]}]}